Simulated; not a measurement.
{"formula": "CsRb2KCl4", "space_group": "P2/m", "property": "band gap", "method": {"name": "HSE06, without phonons or spin–orbit coupling, but for the values that name the coupling", "program": "dft"}, "structure": {"cell": {"a": 8.042, "b": 4.643, "c": 8.094, "beta": 109.34}, "sites": [["Cs", "1a", 0, 0, 0], ["Rb", "1e", 0.5, 0.5, 0], ["Rb", "1g", 0.5, 0, 0.5], ["K", "1f", 0, 0.5, 0.5], ["Cl", "2m", 0.247, 0, 0.7363], ["Cl", "2n", 0.2566, 0.5, 0.2663]], "relaxed_in": "r²SCAN+rVV10", "starting_structure": "a calculated one from the Alexandria database"}, "values": {"band_gap_eV": 6.25, "gap_type": "direct", "valence_top_at": "Γ", "conduction_bottom_at": "Γ", "least_direct_gap_eV": 6.25, "band_gap_with_spin_orbit_eV": 6.2}, "ground_state": {"method": "r²SCAN+rVV10", "program": "dft", "energy_above_hull_meV_per_atom": 28, "band_gap_eV": 5.43, "magnetic_order": "none"}, "notes_on_the_results": {"notes": ["The gap with spin–orbit coupling is HSE06's, less the 0.05 eV that the coupling takes from the gap in r²SCAN on this structure."], "on_the_method": {"known_error": "In our tests on 19 halides to which it gave over 6 eV, HSE06 was 2 eV narrower than the measured gap on average."}}, "run_times": {"this_property": ["HSE06 single point with band energies (8 atoms, 16 k-points, bands at 1 k-point): 14 s on 16 vCPUs (Intel Xeon).", "r²SCAN single point, 2 runs (8 atoms): 5 s (32 k-points) and 15 s (128 k-points) on 4 vCPUs.", "r²SCAN single point with band energies (8 atoms, 32 k-points, bands at 96 k-points): 4 s on 16 vCPUs (AMD EPYC).", "r²SCAN single point with band energies (8 atoms, 32 k-points, bands at 5 k-points): 9 s on 4 vCPUs (Intel Xeon).", "r²SCAN+SOC single point with band energies (8 atoms, 32 k-points, with a search for the band edges over many further k-points): 14 s on 16 vCPUs (Intel Xeon).", "Together these used 10 vCPU-minutes.", "Of these, the runs added for a study of the band edges with spin–orbit coupling (methods run: r²SCAN, r²SCAN+SOC) used 6.7 vCPU-minutes.", "A calculation may also rest on runs that weren't added for it."]}}